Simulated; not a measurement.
{"formula": "Sc3ZrS4", "space_group": "P2/c", "property": "orbital make-up of the electronic states", "method": {"name": "r²SCAN, with Löwdin's projections of the states", "program": "our DFT code", "known_error": "In our tests on 61 crystals, our DFT code and VASP agreed within 0.05 eV on a centre and 1 point on a share nine times in ten, but another choice of orbitals often changes a share by 10 to 60% of itself, and typically moves a centre by 0.1 eV, or by 0.3 for an early metal's d and 0.7 for a metal's p."}, "notes": ["Our DFT code projects the states on free atoms' orbitals, made orthogonal by Löwdin's method, and our own script averages over energy, so counts and shares are approximate.", "A shell's centre is the mean energy of the middle 80% of its filled states, over all its element's atoms, and its marks are the means around their 10% and 90% points. Its count includes its share of the bonds, so a formally empty shell has one too.", "Energies are from the Fermi level, and states are counted down to −17 eV. A shell may have gaps between its marks, so its centre is a mean and needn't be a level. Weight in a distant band can pull a mark far out, and the centre too.", "Densities of states are of both spins, and are converged to about 5%, except beside narrow peaks and in dips. Those at the Fermi level are averaged over about 0.1 eV, so beside a steep edge they take in its tail.", "The rest of the states lies in shells that aren't named, such as most elements' outer s, or in no orbital, as between the atoms. Most metals' empty p shells aren't projected on, so their neighbours' counts and shares take in part of that weight.", "The d shell of Sc is wide enough to take in part of the neighbours' states, so its weight in the filled states and at the Fermi level can be too high."], "structure": {"cell": {"a": 6.405, "b": 7.379, "c": 6.364, "beta": 109.33}, "sites": [["Sc", "2e", 0, 0.1167, 0.25], ["Sc", "2e", 0, 0.6279, 0.25], ["Sc", "2f", 0.5, 0.3622, 0.25], ["Zr", "2f", 0.5, 0.892, 0.25], ["S", "4g", 0.2419, 0.1301, 0.9964], ["S", "4g", 0.252, 0.3759, 0.501]], "relaxed_in": "r²SCAN", "starting_structure": "a calculated one from the Alexandria database"}, "values": {"filled_shells": {"Sc 3d": {"electrons_per_atom": 2.0, "centre_eV": -3.74, "lower_mark_eV": null, "upper_mark_eV": -0.2}, "Zr 4d": {"electrons_per_atom": 3.3, "centre_eV": -3.51, "lower_mark_eV": null, "upper_mark_eV": -0.4}, "S 3p": {"electrons_per_atom": 4.7, "centre_eV": -5.81, "lower_mark_eV": -7.2, "upper_mark_eV": -4.6}}, "states_at_the_fermi_level_per_eV_per_atom": 0.51, "mean_states_per_eV_per_atom_in_ranges_from_the_fermi_level": {"−1.5 to 0 eV": 0.34, "−0.3 to 0 eV": 0.49, "0 to 0.3 eV": 0.6, "0 to 1.5 eV": 0.94}, "shares_at_the_fermi_level_percent": {"Sc 3d": 62, "Zr 4d": 23, "S 3p": 7, "the rest": 8}, "states_at_the_fermi_level_per_eV_per_atom_of_its_element": {"Sc 3d": 0.84, "Zr 4d": 0.94, "S 3p": 0.069}}, "ground_state": {"method": "r²SCAN", "program": "our DFT code", "energy_above_hull_meV_per_atom": 82, "magnetic_order": "none"}, "notes_on_the_results": {"notes": ["Part of Sc 3d lies far down, among the s bands, which pull its lower mark down to −10.1 eV, so that isn't given as a value.", "Part of Zr 4d lies far down, among the s bands, which pull its lower mark down to −9.8 eV, so that isn't given as a value.", "Within 1.5 eV of the Fermi level the density of states, per eV and atom and averaged over about 0.1 eV, is highest (1.59) at the upper end of that range. Within 1.5 eV of the Fermi level it is lowest (0.22) at the lower end of that range."]}, "run_times": {"this_property": ["Our DFT code, r²SCAN single point with density of states (16 atoms, 180 k-points, 1,089-point k-mesh for the density of states): 42 s on 16 vCPUs (AMD EPYC)."]}}